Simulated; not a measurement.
{"formula": "Al2O3", "space_group": "R-3c", "property": "relaxed structure and ground state", "method": {"name": "PBE", "program": "VASP 6.6.1", "in_general": "The crystal is relaxed with density functional theory in VASP, a plane-wave PAW code, using PBE, a GGA functional, with spin. DFT starts from a learned potential's guess (PET-MAD or PET-OMat) where that lies near the starting structure, and from the starting structure too where the guess goes far. A few collinear magnetic orders are tried wherever a moment survives, and the relaxation keeps the starting symmetry unless such an order lowers it. All this is at 0 K, for perfectly ordered crystals, without zero-point energy, spin–orbit coupling, a Hubbard U or long-range dispersion forces. VASP gives the energies, forces and stresses, and our own optimiser moves the atoms and the cell, with the stress corrected for the finite cutoff."}, "structure": {"cell": {"a": 4.807, "c": 13.118}, "sites": [["Al", "12c", 0, 0, 0.1479], ["O", "18e", 0.3062, 0, 0.25]], "relaxed_in": "PBE", "starting_structure": "a measured one from the Crystallography Open Database", "before_relaxation": {"space_group": "R-3c", "cell": {"a": 4.758, "c": 12.99}, "sites": [["Al", "12c", 0, 0, 0.1477], ["O", "18e", 0.3062, 0, 0.25]]}}, "values": {"volume_Å3_per_atom": 8.75, "density_g_per_cm3": 3.87, "formation_energy_eV_per_atom": -2.982, "band_gap_eV": 5.87, "least_direct_gap_eV": 5.87, "magnetic_order": "none"}, "measured": ["Measured at 298 K: a = 4.758 Å and c = 12.990 Å (Schreyer et al., Journal of Applied Crystallography, 2014; COD 2300448). The relaxed volume is 3.1% larger. In the measured cell, the relaxed fractional coordinates put every atom within 0.01 Å of its measured place."], "notes_on_the_results": {"notes": ["Relaxed Al₂O₃: space group R-3c, 10 atoms in the primitive cell, 8.75 Å³ per atom, 3.87 g/cm³", "Neighbours: Al has 6 O (3 at 1.87 and 3 at 1.99 Å) [AlO₆ octahedron, angles 80 to 101°]. O has 4 Al (2 at 1.87 and 2 at 1.99 Å). The shortest Al–Al distance is 2.68 Å.", "Formation energy: −2.982 eV per atom, from fcc Al (space group Fm-3m) and O₂ molecules.", "Magnetism: no moments survive from a start with parallel spins.", "Band gap (PBE): 5.87 eV, direct, at Γ."]}, "run_times": {"this_calculation": ["VASP, PBE single point, 2 runs (10 atoms): 16 s (6×6×6 k-mesh) and 19 s (4×4×4 k-mesh, spin-polarised, light settings) on 16 vCPUs (AMD EPYC).", "The learned potential PET-OMat, finite-difference Hessian to precondition DFT's relaxation (10 atoms): 11 s on 4 vCPUs (AMD EPYC).", "VASP, PBE relaxation (10 atoms, 4×4×4 k-mesh, 2 steps): 17 s on 16 vCPUs (AMD EPYC).", "VASP, PBE single point with band energies (10 atoms, 100 k-points, bands at 112 k-points): 26 s on 16 vCPUs (AMD EPYC).", "Together these used 22 vCPU-minutes."]}}